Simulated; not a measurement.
{"formula": "GdAgGe", "space_group": "P-62m", "property": "surface energy and work function", "of": {"face": "(1 0 -1 0)", "terminations": ["half a plane of Ag, with Ge at 0.52 Å beneath it as cut", "half a plane of Ag, with GdAgGe at 1.56 Å beneath it as cut"]}, "method": {"name": "r²SCAN on a slab", "program": "dft", "known_error": "In our r²SCAN tests on four faces of Fe and Ni, work functions were 0.25 to 1.0 eV too low, and Fe's mean surface energy matched measurement; other magnets' are untested."}, "notes": ["The slab was started in the crystal's magnetic order, and no other was tried at the face.", "The surface stress is rough: in our test on one face of a metal, it went from 0.8 to 1.9 N/m with the mesh and the thickness.", "The moments are sizes, for each element's outermost atoms, however deep those lie. Each is within a sphere whose radius is about 0.4 of its atom's shortest bond, so a change in that bond at the face changes the value by that alone.", "The cut leaves half of one plane on each side, and a face that ends in a whole plane can have very different values.", "The cut breaks 16.4 Gd–Ag (3.21 to 3.36 Å), 9.8 Ag–Ge (2.75 to 2.78 Å), 9.8 Gd–Ge (2.99 to 3.03 Å), 6.6 Gd–Gd (3.75 Å) and 3.3 Ag–Ag (3.11 Å) bonds per nm², for the two new faces together.", "The slab's two sides differ, so its energy and stress are their means, and any pair of numbers is in the order of the terminations.", "The slab is bare and stoichiometric. A learned potential (PET-OMat, with Tb for Gd) chose its cut and starting positions, from which r²SCAN relaxed it, with its middle held. A reconstruction may have been missed, and no other thickness was tried.", "The remaining notes are on the crystal's structure and ground state.", "r²SCAN can choose the wrong magnetic order in a metal."], "caution": "The crystal's structure or ground state is in some doubt; see the notes after the results.", "structure": {"cell": {"a": 7.19, "c": 4.241}, "sites": [["Gd", "3f", 0.4153, 0, 0], ["Ag", "3g", 0.7502, 0, 0.5], ["Ge", "1a", 0, 0, 0], ["Ge", "2d", "1/3", "2/3", 0.5]], "relaxed_in": "r²SCAN", "starting_structure": "a measured one from the Crystallography Open Database", "slab": {"atoms": 36, "thickness_A": 12.5, "surface_cell": {"a": 7.19, "b": 8.48, "gamma": 90.0}}}, "values": {"mean_surface_energy_J_per_m2": 1.38, "work_function_eV": [3.98, 3.78], "mean_tensile_surface_stress_averaged_over_directions_N_per_m": 0.6, "outer_atoms_move_out_from_slab_middle_A": [{"Ag": -0.23}, {"Ag": -0.28}], "moment_within_spheres_of_topmost_atoms_μB": [{"Gd": 7.06}, {"Gd": 7.17}], "their_moment_within_spheres_in_the_crystal_μB": [{"Gd": 7.1}, {"Gd": 7.09}]}, "ground_state": {"method": "r²SCAN", "program": "dft", "energy_above_hull_meV_per_atom": 0, "magnetic_order": "antiferromagnetic", "kind_of_order_is_decided_in_this_method": false}, "notes_on_the_results": {"notes": ["Another cut of this face gives 1.37 J/m², as the mean of its two sides.", "Another cut of this face gives 1.37 J/m².", "The remaining notes are on the crystal's structure and ground state.", "Learned potentials relaxed some other structures of this formula and put them higher, and DFT didn't calculate them, so one may still be lower.", "The magnetic order is undecided, since the lowest states are too close to rank with confidence."]}, "run_times": {"this_property": ["The learned potential PET-OMat, first guess at the structure, which DFT may not use (18 atoms): 13 s on 4 vCPUs (AMD EPYC).", "The learned potential PET-OMat, screening and relaxations of candidate slabs, 3 runs (at most 96 atoms): from 40 s (1 face) to 3.4 min (10 faces) on 16 vCPUs (AMD EPYC), summing to 4.8 min.", "r²SCAN relaxation in a fixed cell, 5 runs (spin-polarised, cell with vacuum): from 87 s (18 atoms, 54 k-points, 4 steps) to 7.3 min (54 atoms, 18 k-points, 5 steps) on 16 vCPUs, summing to 24 min.", "r²SCAN single point, 9 runs (spin-polarised): from 1.7 min (18 atoms, 104 k-points, cell with vacuum) to 11 min (72 atoms, 25 k-points, cell with vacuum) on 16 vCPUs (AMD EPYC), summing to 43 min.", "Together these used 19 vCPU-hours.", "These runs were for 5 cuts of its faces together."]}}